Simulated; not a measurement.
{"formula": "Cr2Co3Ir3", "space_group": "Pm", "property": "electric field gradients and quadrupole couplings", "method": {"name": "r²SCAN", "program": "dft", "known_error": "These runs use the DFT code's usual PAW data, as the ground state did."}, "notes": ["The gradients are for atoms at rest. Vzz is the tensor's principal value of largest size. A coupling is the size of eQVzz/h, for the isotope's tabulated quadrupole moment Q (Stone, IAEA, INDC(NDS)-0833, 2021). A site's number counts its element's sites in the structure's order.", "Spin–orbit coupling is left out, which can move the gradients at and beside Ir. In our tests it moved some heavy elements' by next to nothing, and Bi's in Bi₂Se₃ by over half.", "The gradients are those of the magnetic state, whose order, uneven filling of the orbitals or slight distortion can give a site a gradient or an asymmetry that the structure's symmetry forbids. Where it makes a site's atoms differ, the largest is given. An NQR line leaves out the hyperfine field of that order, which would split it.", "The remaining notes are on the crystal's structure and ground state.", "r²SCAN puts the magnetic metals Cr, Fe and Co too low in energy beside many of their compounds, so one that has been made can seem unstable, most of all where that element is among its competing phases.", "r²SCAN can give a metal moments that are too large, or that the real one lacks, and can choose the wrong order."], "caution": "Some of these results are doubtful; see the notes after them.", "values": {"sites": {"Cr1": {"Vzz_1e21_V_per_m2": 2.07, "asymmetry": 0.59, "isotope": "53Cr", "quadrupole_coupling_size_MHz": 7.52, "highest_NQR_line_MHz": 3.97}, "Cr2": {"Vzz_1e21_V_per_m2": -0.82, "asymmetry": 0.68, "isotope": "53Cr", "quadrupole_coupling_size_MHz": 2.96, "highest_NQR_line_MHz": 1.59}, "Co1": {"Vzz_1e21_V_per_m2": 1.77, "asymmetry": 0.27, "isotope": "59Co", "quadrupole_coupling_size_MHz": 18.0, "highest_NQR_line_MHz": 3.82}, "Co2": {"Vzz_1e21_V_per_m2": 0.78, "asymmetry": 0.39, "isotope": "59Co", "quadrupole_coupling_size_MHz": 7.88, "highest_NQR_line_MHz": 1.66}, "Co3": {"Vzz_1e21_V_per_m2": 0.92, "asymmetry": 0.68, "isotope": "59Co", "quadrupole_coupling_size_MHz": 9.35, "highest_NQR_line_MHz": 1.91}, "Ir1": {"Vzz_1e21_V_per_m2": -7.06, "asymmetry": 1.0, "isotope": "191Ir", "quadrupole_coupling_size_MHz": 139, "highest_NQR_line_MHz": 80.4}, "Ir2": {"Vzz_1e21_V_per_m2": -12.3, "asymmetry": 0.58, "Vzz_axis": "towards a neighbouring Ir", "isotope": "191Ir", "quadrupole_coupling_size_MHz": 243, "highest_NQR_line_MHz": 128}, "Ir3": {"Vzz_1e21_V_per_m2": 9.34, "asymmetry": 0.4, "Vzz_axis": "at 73° to its shortest bond (to Co)", "isotope": "191Ir", "quadrupole_coupling_size_MHz": 184, "highest_NQR_line_MHz": 94.6}}}, "structure": {"cell": {"a": 5.246, "b": 4.211, "c": 5.235, "beta": 118.4}, "sites": [["Cr", "1a", 0, 0, 0], ["Cr", "1b", 0.3253, 0.5, 0.6776], ["Co", "1a", 0.4977, 0, 0.5055], ["Co", "1a", 0.5076, 0, 1.0102], ["Co", "1b", 0.8184, 0.5, 0.1672], ["Ir", "1a", -0.0032, 0, 0.4917], ["Ir", "1b", 0.3285, 0.5, 0.1749], ["Ir", "1b", 0.8146, 0.5, 0.6714]], "relaxed_in": "r²SCAN", "starting_structure": "a calculated one from the Open Quantum Materials Database"}, "ground_state": {"method": "r²SCAN", "program": "dft", "energy_above_hull_meV_per_atom": 64, "magnetic_order": "ferrimagnetic"}, "notes_on_the_results": {"notes": ["By Löwdin's projections in the DFT code, Ir1's d orbitals hold 8.02 electrons, and dxy + dx²−y² − (dxz + dyz)/2 − dz² is +0.04, with z along the axis of Vzz; Ir2's d orbitals hold 8.02 electrons, and dxy + dx²−y² − (dxz + dyz)/2 − dz² is +0.06, with z along the axis of Vzz; Ir3's d orbitals hold 7.97 electrons, and dxy + dx²−y² − (dxz + dyz)/2 − dz² is −0.03, with z along the axis of Vzz. These counts move charge from anions to cations, so they compare only between sites with like neighbours, and to about 0.03 electron. A positive imbalance makes Vzz more positive, but uneven p orbitals, which aren't counted, often outweigh it.", "The gradient at Ir1, Ir2 and Ir3 is less sure than the known error says.", "At Cr1, Cr2, Co1, Co2 and Co3, a coarser mesh of k-points may change the gradient by up to a quarter, or by 0.04 × 10²¹ V/m² where it is small.", "Where the asymmetry is near 1, Vzz's sign and axis say little."]}, "run_times": {"this_property": ["r²SCAN single point with electric field gradients (8 atoms, 3,780 k-points, spin-polarised): 7.2 min on 16 vCPUs (Intel Xeon).", "r²SCAN single point with electric field gradients on a coarser k-mesh as a check (8 atoms, 1,872 k-points, spin-polarised): 1.7 min on 16 vCPUs (Intel Xeon).", "r²SCAN single point (8 atoms, 900 k-points, spin-polarised): 2.5 min on 16 vCPUs (AMD EPYC).", "Together these used 3.0 vCPU-hours."]}}